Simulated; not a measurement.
{"formula": "K3Mo2Cl9", "space_group": "P6_3/m", "property": "lattice thermal conductivity", "of": {"temperature_K": 300}, "method": {"name": "the phonons' Boltzmann equation by relaxation times, with three-phonon and isotope scattering but none by spins, and wave-like tunnelling between branches, on forces from r²SCAN+U+rVV10", "program": "The DFT code and phono3py 4.13, with our own scripts for the force constants", "known_error": "In our tests near 300 K, some in PBEsol, crystals that were too anharmonic for this method or had imaginary modes came out at 0.3 to 4 times the measured value."}, "notes": ["The forces are those of the antiferromagnetic state that was calculated, at 0 K. Heat that the spins carry is left out, and so is their scattering of phonons. That scattering would lower the lattice's part, above all where the spins are disordered. In our test at 300 K, MnF₂, MnO and MnTe, and NiO and Fe₂O₃ with a U, came out at 0.7 to 1.4 times their measured conductivities, but Cr₂O₃ at 3.4 times.", "An element's sites are numbered in the order in which the structure lists them.", "Wavevectors q are in the reciprocal axes of the conventional cell.", "The remaining notes are on the crystal's structure and ground state.", "r²SCAN+U+rVV10 can choose the wrong magnetic order, or give one to a crystal that really has none."], "caution": "Some of these results are doubtful; see the notes after them.", "values": {"conductivity_W_per_m_K": null}, "structure": {"cell": {"a": 6.967, "c": 17.639}, "sites": [["K", "2a", 0, 0, 0.25], ["K", "4f", "1/3", "2/3", 0.0611], ["Mo", "4f", "1/3", "2/3", 0.6616], ["Cl", "6h", -0.0046, 0.4574, 0.25], ["Cl", "12i", 0.1245, 0.3378, 0.5868]], "relaxed_in": "r²SCAN+U+rVV10 (U = 2.7 eV on Mo)", "starting_structure": "a measured one from the Crystallography Open Database"}, "ground_state": {"method": "r²SCAN+U+rVV10", "program": "dft", "energy_above_hull_meV_per_atom": 16, "magnetic_order": "antiferromagnetic"}, "notes_on_the_results": {"notes": ["The conductivity isn't settled, since the fitted force constants give imaginary phonons, among them one of 8i cm⁻¹ at q = (1/6, 0, 0) (in the Brillouin zone of P6_3/m), moving the atoms mostly along c, with 54% of its kinetic energy on Cl (38% on Cl2 and 15% on Cl1), 28% on Mo and 18% on K (13% on K2), which may be the fit's error or a real instability.", "With the imaginary modes simply left out, phono3py gives 0.34 W/(m K) at 300 K, as a mean over directions, with principal values from 0.32 to 0.37. That is by relaxation times and tunnelling, and without four-phonon scattering. It may be far off, and counts as no value. In our test in DFT, five real crystals with modes of up to 110i cm⁻¹ came out at 0.3 to 1.9 times their measured conductivities.", "Its harmonic spectrum, by frozen waves, leaves it unsettled whether any mode is imaginary. The lowest came out at 6i cm⁻¹ at A.", "The remaining notes are on the crystal's structure and ground state.", "Its cell's c ends 6% longer than in the measured structure from which it began, which is beyond the usual error.", "A U works against bonds between atoms of Mo or W, and favours moments in their place. In this crystal, atoms of Mo or W have moments, and their polyhedra share edges or faces. Not all such neighbours really bond. But if these do, their moments, their couplings and the gap may be false, and a form with shorter bonds may be more stable.", "The gap in r²SCAN+U+rVV10 may be too narrow, but a U on Mo or W can also open a gap in a crystal that is really a metal."]}, "run_times": {"this_property": ["Drawing of randomly displaced supercells: 3 s on 4 vCPUs (AMD EPYC).", "r²SCAN+U+rVV10 single point, 54 runs (spin-polarised): from 20 s (140 atoms, 1 k-point) to 84 s (140 atoms, 2 k-points) on 16 vCPUs (AMD EPYC), summing to 35 min.", "PBEsol+U single point (28 atoms, 32 k-points, spin-polarised): 20 s on 4 vCPUs (AMD EPYC).", "PBEsol+U single point (28 atoms, 54 k-points, spin-polarised): 21 s on 16 vCPUs (AMD EPYC).", "PBEsol+U relaxation (28 atoms, 32 k-points, spin-polarised, 6 steps): 28 s on 16 vCPUs (AMD EPYC).", "PBEsol+U single point with band energies, 2 runs (28 atoms, 54 k-points, spin-polarised): 27 s (bands at 7 k-points) and 48 s (bands at 31 k-points) on 16 vCPUs (AMD EPYC).", "PBEsol+U DFPT permittivity and Born charges with their ground state (28 atoms, 32 k-points, further k-points of its own for the field's response, spin-polarised): 76 s on 16 vCPUs (AMD EPYC).", "phono3py, harmonic phonons, after a fit of force constants to given forces (28 atoms, 243 q-points): 82 s on 16 vCPUs (AMD EPYC).", "phono3py, phonon Boltzmann transport by relaxation times with three-phonon scattering, after a fit of force constants to given forces (28 atoms, 243 q-points): 3.1 min on 16 vCPUs (AMD EPYC).", "Together these used 11 vCPU-hours."]}}